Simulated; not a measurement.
{"formula": "Ba8PtAg2In", "space_group": "P2/m", "property": "relaxed structure and formation energy", "method": {"name": "r²SCAN", "program": "our DFT code", "known_error": "On alloys and other crystals with few anions or none in our tests, it missed measured formation enthalpies by 0.05 eV per atom and volumes by 1.5% on average. Its competing phases and elements may have used any of our builds. Put on one zero, their energies agreed within 0.13 meV per atom in nine of ten, but about one magnetic run in fifty ended in another state."}, "notes": ["A learned potential took the relaxation's first steps, and DFT finished it. No distortion of lower symmetry was looked for, except any that an order of spins or orbitals brings, so the crystal may be unstable against one.", "The values with spin–orbit coupling rest on a further run, with no atom moved. All the others leave it out. In our tests on six compounds, our DFT code and VASP differed by 0.01 eV per atom on average in the coupling's effect on the formation energy.", "The hull is built from a list of measured and predicted phases of these elements, in the same method. Most of those were relaxed by a learned potential and then loosely by DFT, which in a few left the potential's cell as it was.", "In our tests the cohesive energies of 22 transition metals missed by 0.4 eV per atom on average, and a compound carries its elements' errors in proportion.", "The states at the Fermi level are averaged over about 0.1 eV.", "A label such as Ba1 counts that element's sites, in the structure's order.", "The formation energy is relative to bcc Ba, fcc Pt, fcc Ag and tetragonal In.", "Our list of phases has no other structure of this formula, so none was compared."], "structure": {"cell": {"a": 7.79, "b": 10.016, "c": 7.966, "beta": 91.08}, "sites": [["Ba", "2m", 0.2629, 0, 0.691], ["Ba", "2n", 0.2761, 0.5, 0.6661], ["Ba", "4o", 0.2172, 0.2247, 0.1731], ["Pt", "1a", 0, 0, 0], ["Ag", "2l", 0.5, 0.2427, 0.5], ["In", "1b", 0, 0.5, 0]], "relaxed_in": "r²SCAN", "before_relaxation": {"source": "a calculated one from the Alexandria database", "space_group": "P2/m", "cell": {"a": 7.786, "b": 10.035, "c": 8.007, "beta": 90.88}, "sites": [["Ba", "2m", 0.2542, 0, 0.6831], ["Ba", "2n", 0.2684, 0.5, 0.6591], ["Ba", "4o", 0.2258, 0.2257, 0.1662], ["Pt", "1a", 0, 0, 0], ["Ag", "2l", 0.5, 0.2434, 0.5], ["In", "1b", 0, 0.5, 0]]}}, "values": {"formation_energy_eV_per_atom": -0.306, "energy_above_hull_meV_per_atom": 93, "cohesive_energy_eV_per_atom": 2.82, "band_gap_eV": 0.0, "states_at_fermi_level_per_eV_per_atom": 0.95, "unenhanced_sommerfeld_coefficient_mJ_per_K2_per_mol_of_atoms": 2.24, "density_g_per_cm3": 4.34, "volume_Å3_per_atom": 51.79, "magnetic_order": "none", "formation_energy_with_spin_orbit_eV_per_atom": -0.295, "band_gap_with_spin_orbit_eV": 0.0, "states_at_fermi_level_with_spin_orbit_per_eV_per_atom": 0.95, "dimensions_of_bonding": 3, "is_polar": false, "nearest_neighbours_Å": {"Ba–Pt": 3.12, "Ba–Ag": 3.38, "Ba–In": 3.45}, "neighbours": {"Ba1": "1 Pt at 3.23 Å and 2 Ag at 3.43 Å", "Ba2": "2 Ag at 3.39 Å and 1 In at 3.45 Å", "Ba3": "1 Pt at 3.12 Å, 1 Ag at 3.38 Å and 1 In at 3.50 Å", "Pt": "6 Ba (4 at 3.12 and 2 at 3.23 Å) [octahedron]", "Ag": "6 Ba (2 at 3.38, 2 at 3.39 and 2 at 3.43 Å) [octahedron, angles 81 to 95°]", "In": "6 Ba (2 at 3.45 and 4 at 3.50 Å) [octahedron, angles 76 to 104°]"}, "lowest_mixture_of_other_formulas": [{"formula": "BaAg", "space_group": "Pnma", "share_of_atoms": 0.333, "formation_energy_eV_per_atom": -0.267, "structure_is_from": "the Materials Project"}, {"formula": "Ba28In11", "space_group": "Imm2", "share_of_atoms": 0.295, "formation_energy_eV_per_atom": -0.395, "structure_is_by_analogy": true}, {"formula": "Ba4Pt", "space_group": "P2/m", "share_of_atoms": 0.189, "formation_energy_eV_per_atom": -0.463, "structure_is_from": "OQMD"}, {"formula": "Ba3Pt", "space_group": "R-3", "share_of_atoms": 0.182, "formation_energy_eV_per_atom": -0.579, "structure_is_from": "our own calculations"}], "energy_above_that_mixture_meV_per_atom": 93}, "notes_on_the_results": {"notes": ["No moments survive from a start with parallel spins."]}, "run_times": {"relaxation_and_ground_state": ["The learned potential PET-MAD, first guess at the structure, which DFT may not use (12 atoms): 10 s on 4 vCPUs (Intel Xeon).", "Our DFT code, r²SCAN single point, 2 runs (12 atoms): 27 s (60 k-points, light settings) and 94 s (16 k-points, spin-polarised) on 4 vCPUs (Intel Xeon).", "Our DFT code, r²SCAN single point (12 atoms, 60 k-points, spin-polarised, light settings): 29 s on 16 vCPUs (Intel Xeon).", "Our DFT code, r²SCAN relaxation, 2 runs (12 atoms): 27 s (72 k-points, 6 steps) and 35 s (150 k-points, 2 steps) on 16 vCPUs (Intel Xeon).", "Our DFT code, r²SCAN single point with band energies (12 atoms, 72 k-points, bands at 147 k-points): 26 s on 16 vCPUs (Intel Xeon).", "Our DFT code, r²SCAN single point with density of states (12 atoms, 36 k-points, 288-point k-mesh for the density of states): 32 s on 16 vCPUs (Intel Xeon).", "Our DFT code, r²SCAN+SOC single point with density of states (12 atoms, 36 k-points, 288-point k-mesh for the density of states): 93 s on 16 vCPUs (Intel Xeon).", "Together these used 73 vCPU-minutes."]}}